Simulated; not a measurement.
{"formula": "BaLaMg2Ru", "space_group": "P4/mmm", "property": "orbital make-up of the electronic states", "method": {"name": "r²SCAN, with Löwdin's projections of the states", "program": "our DFT code", "known_error": "In our tests on 61 crystals, our DFT code and VASP agreed within 0.05 eV on a centre and 1 point on a share nine times in ten, but another choice of orbitals often changes a share by 10 to 60% of itself, and typically moves a centre by 0.1 eV, or by 0.3 for an early metal's d and 0.7 for a metal's p."}, "notes": ["Our DFT code projects the states on free atoms' orbitals, made orthogonal by Löwdin's method, and our own script averages over energy, so counts and shares are approximate.", "A shell's centre is the mean energy of the middle 80% of its filled states, over all its element's atoms, and its marks are the means around their 10% and 90% points. Its count includes its share of the bonds, so a formally empty shell has one too.", "Energies are from the Fermi level, and states are counted down to −12 eV, or −17 for Ba 5p and La 5d. A shell may have gaps between its marks, so its centre is a mean and needn't be a level. Weight in a distant band can pull a mark far out, and the centre too.", "Densities of states are of both spins, and are converged to about 5%, except beside narrow peaks and in dips. Those at the Fermi level are averaged over about 0.1 eV, so beside a steep edge they take in its tail.", "The rest of the states lies in shells that aren't named, such as most elements' outer s, or in no orbital, as between the atoms. Most metals' empty p shells aren't projected on, so their neighbours' counts and shares take in part of that weight.", "The empty d shell of Ba is projected on for the shares, and not for the counts.", "The d shells of Ba and La are wide enough to take in part of the neighbours' states, so their weight in the filled states and at the Fermi level can be too high.", "The f shell of La is empty in the free atom, so its count is mixed in from other states, and its weight in the filled states and at the Fermi level depends much on the projection.", "These states are calculated without spin–orbit coupling, which would split Ba 5p."], "values": {"filled_shells": {"Ba 5p": {"electrons_per_atom": 6.0, "centre_eV": -14.47, "lower_mark_eV": -14.5, "upper_mark_eV": -14.4}, "La 5d": {"electrons_per_atom": 2.8, "centre_eV": -1.86, "lower_mark_eV": -2.9, "upper_mark_eV": -0.3}, "La 4f": {"electrons_per_atom": 0.3, "centre_eV": -1.39, "lower_mark_eV": -2.4, "upper_mark_eV": -0.2}, "Ru 4d": {"electrons_per_atom": 7.8, "centre_eV": -2.0, "lower_mark_eV": -2.8, "upper_mark_eV": -1.0}}, "states_at_the_fermi_level_per_eV_per_atom": 0.79, "mean_states_per_eV_per_atom_in_ranges_from_the_fermi_level": {"−1.5 to 0 eV": 0.67, "−0.3 to 0 eV": 0.72, "0 to 0.3 eV": 0.78, "0 to 1.5 eV": 0.73}, "shares_at_the_fermi_level_percent": {"Ba 5d": 30, "La 5d": 21, "Ru 4d": 15, "La 4f": 4, "the rest": 29}, "states_at_the_fermi_level_per_eV_per_atom_of_its_element": {"Ba 5d": 1.2, "La 5d": 0.82, "La 4f": 0.17, "Ru 4d": 0.59}}, "structure": {"cell": {"a": 5.432, "c": 5.106}, "sites": [["Ba", "1a", 0, 0, 0], ["La", "1c", 0.5, 0.5, 0], ["Mg", "2e", 0, 0.5, 0.5], ["Ru", "1d", 0.5, 0.5, 0.5]], "relaxed_in": "r²SCAN", "starting_structure": "a calculated one from the Alexandria database"}, "ground_state": {"method": "r²SCAN", "program": "our DFT code", "energy_above_hull_meV_per_atom": 30, "magnetic_order": "none"}, "notes_on_the_results": {"notes": ["Within 1.5 eV of the Fermi level the density of states, per eV and atom and averaged over about 0.1 eV, is highest (1.31) at the upper end of that range. Within 1.5 eV of the Fermi level it is lowest (0.33) at +0.85 eV."]}, "run_times": {"this_property": ["Our DFT code, r²SCAN single point with density of states, 2 runs (5 atoms, 7×7×7 k-mesh, 1,872-point k-mesh for the density of states): 26 to 29 s each on 4 vCPUs (AMD EPYC).", "Of these, the runs added for the analysis of the shells (methods run: r²SCAN) used 1.9 vCPU-minutes.", "Of these, the runs added for the analysis of the Fermi level (methods run: r²SCAN) used 1.7 vCPU-minutes.", "A calculation may also rest on runs that weren't added for it."]}}